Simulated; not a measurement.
{"formula": "Pd2SbTe", "space_group": "P-6m2", "property": "orbital make-up of the electronic states", "method": {"name": "r²SCAN, with Löwdin's projections of the states", "program": "our DFT code", "known_error": "In our tests on 61 crystals, our DFT code and VASP agreed within 0.05 eV on a centre and 1 point on a share nine times in ten, but another choice of orbitals often changes a share by 10 to 60% of itself, and typically moves a centre by 0.1 eV, or by 0.3 for an early metal's d and 0.7 for a metal's p."}, "notes": ["Our DFT code projects the states on free atoms' orbitals, made orthogonal by Löwdin's method, and our own script averages over energy, so counts and shares are approximate.", "A shell's centre is the mean energy of the middle 80% of its filled states, over all its element's atoms, and its marks are the means around their 10% and 90% points. Its count includes its share of the bonds, so a formally empty shell has one too.", "Energies are from the Fermi level, and states are counted down to −12 eV, or −17 for Sb 5s, Sb 5p, Te 5s and Te 5p. A shell may have gaps between its marks, so its centre is a mean and needn't be a level. Weight in a distant band can pull a mark far out, and the centre too.", "Densities of states are of both spins, and are converged to about 5%, except beside narrow peaks and in dips. Those at the Fermi level are averaged over about 0.1 eV, so beside a steep edge they take in its tail.", "The rest of the states lies in shells that aren't named, such as most elements' outer s, or in no orbital, as between the atoms. Most metals' empty p shells aren't projected on, so their neighbours' counts and shares take in part of that weight.", "These states are calculated without spin–orbit coupling, which would split Sb 5p and Te 5p."], "values": {"filled_shells": {"Pd 4d": {"electrons_per_atom": 9.3, "centre_eV": -3.34, "lower_mark_eV": -5.1, "upper_mark_eV": -1.6}, "Sb 5s": {"electrons_per_atom": 1.7, "centre_eV": -9.56, "lower_mark_eV": -10.6, "upper_mark_eV": -2.6}, "Sb 5p": {"electrons_per_atom": 3.1, "centre_eV": -3.7, "lower_mark_eV": -5.9, "upper_mark_eV": -0.8}, "Te 5s": {"electrons_per_atom": 1.8, "centre_eV": -11.93, "lower_mark_eV": -12.8, "upper_mark_eV": -5.5}, "Te 5p": {"electrons_per_atom": 4.2, "centre_eV": -3.82, "lower_mark_eV": -5.9, "upper_mark_eV": -0.7}}, "states_at_the_fermi_level_per_eV_per_atom": 0.49, "mean_states_per_eV_per_atom_in_ranges_from_the_fermi_level": {"−1.5 to 0 eV": 0.58, "−0.3 to 0 eV": 0.52, "0 to 0.3 eV": 0.4, "0 to 1.5 eV": 0.43}, "shares_at_the_fermi_level_percent": {"Pd 4d": 34, "Te 5p": 29, "Sb 5p": 23, "Sb 5s": 7, "Te 5s": 2, "the rest": 6}, "states_at_the_fermi_level_per_eV_per_atom_of_its_element": {"Pd 4d": 0.33, "Sb 5s": 0.13, "Sb 5p": 0.45, "Te 5s": 0.046, "Te 5p": 0.55}}, "structure": {"cell": {"a": 4.153, "c": 5.693}, "sites": [["Pd", "2g", 0, 0, 0.2437], ["Sb", "1c", "1/3", "2/3", 0], ["Te", "1f", "2/3", "1/3", 0.5]], "relaxed_in": "r²SCAN", "starting_structure": "a calculated one from the Materials Project"}, "ground_state": {"method": "r²SCAN", "program": "our DFT code", "energy_above_hull_meV_per_atom": 7, "magnetic_order": "none"}, "notes_on_the_results": {"notes": ["Within 1.5 eV of the Fermi level the density of states, per eV and atom and averaged over about 0.1 eV, is highest (0.66) at −1.20 eV. Within 1.5 eV of the Fermi level it is lowest (0.32) at +0.35 eV."]}, "run_times": {"this_property": ["Our DFT code, r²SCAN single point with density of states (4 atoms, 600 k-points, 3,888-point k-mesh for the density of states): 29 s on 4 vCPUs (AMD EPYC)."]}}